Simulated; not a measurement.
{"formula": "LaFe2Ga", "space_group": "Pmma", "property": "orbital make-up of the electronic states", "method": {"name": "r²SCAN, with Löwdin's projections of the states", "program": "our DFT code", "known_error": "In our tests on 61 crystals, our DFT code and VASP agreed within 0.05 eV on a centre and 1 point on a share nine times in ten, but another choice of orbitals often changes a share by 10 to 60% of itself, and typically moves a centre by 0.1 eV, or by 0.3 for an early metal's d and 0.7 for a metal's p."}, "notes": ["Our DFT code projects the states on free atoms' orbitals, made orthogonal by Löwdin's method, and our own script averages over energy, so counts and shares are approximate.", "A shell's centre is the mean energy of the middle 80% of its filled states, over all its element's atoms, and its marks are the means around their 10% and 90% points. Its count includes its share of the bonds, so a formally empty shell has one too.", "Energies are from the Fermi level, and states are counted down to −12 eV, or −17 for La 5d, Ga 4s and Ga 4p. A shell may have gaps between its marks, so its centre is a mean and needn't be a level. Weight in a distant band can pull a mark far out, and the centre too.", "Densities of states are of both spins, and are converged to about 5%, except beside narrow peaks and in dips. Those at the Fermi level are averaged over about 0.1 eV, so beside a steep edge they take in its tail.", "The rest of the states lies in shells that aren't named, such as most elements' outer s, or in no orbital, as between the atoms. Most metals' empty p shells aren't projected on, so their neighbours' counts and shares take in part of that weight.", "The d shell of La is wide enough to take in part of the neighbours' states, so its weight in the filled states and at the Fermi level can be too high.", "The f shell of La is empty in the free atom, so its count is mixed in from other states, and its weight in the filled states and at the Fermi level depends much on the projection.", "The remaining notes are on the crystal's structure and ground state.", "r²SCAN puts the magnetic metals Cr, Fe and Co too low in energy beside many of their compounds, so one that has been made can seem unstable, most of all where that element is among its competing phases.", "r²SCAN can give a metal moments that are too large, or that the real one lacks, and can choose the wrong order."], "caution": "The crystal's structure or ground state is in some doubt; see the notes after the results.", "structure": {"cell": {"a": 5.176, "b": 4.007, "c": 7.266}, "sites": [["La", "2e", 0.25, 0, 0.3274], ["Fe", "2b", 0, 0.5, 0], ["Fe", "2e", 0.25, 0, 0.9167], ["Ga", "2f", 0.25, 0.5, 0.6988]], "relaxed_in": "r²SCAN", "starting_structure": "a calculated one from the Alexandria database"}, "values": {"filled_shells": {"La 5d": {"electrons_per_atom": 2.3, "centre_eV": -2.18, "lower_mark_eV": -5.7, "upper_mark_eV": -0.4}, "La 4f": {"electrons_per_atom": 0.2, "centre_eV": -1.39, "lower_mark_eV": -3.8, "upper_mark_eV": -0.2}, "Fe 3d": {"electrons_per_atom": 6.7, "centre_eV": -2.39, "lower_mark_eV": -4.1, "upper_mark_eV": -0.7}, "Ga 4s": {"electrons_per_atom": 1.3, "centre_eV": -6.5, "lower_mark_eV": -7.8, "upper_mark_eV": -3.0}, "Ga 4p": {"electrons_per_atom": 2.3, "centre_eV": -2.2, "lower_mark_eV": -4.8, "upper_mark_eV": -0.6}}, "states_at_the_fermi_level_per_eV_per_atom": 0.58, "mean_states_per_eV_per_atom_in_ranges_from_the_fermi_level": {"−1.5 to 0 eV": 0.99, "−0.3 to 0 eV": 0.64, "0 to 0.3 eV": 0.58, "0 to 1.5 eV": 0.78}, "shares_at_the_fermi_level_percent": {"Fe 3d": 41, "La 5d": 26, "Ga 4p": 16, "La 4f": 4, "Ga 4s": 2, "the rest": 11}, "states_at_the_fermi_level_per_eV_per_atom_of_its_element": {"La 5d": 0.61, "La 4f": 0.086, "Fe 3d": 0.47, "Ga 4s": 0.038, "Ga 4p": 0.37}}, "ground_state": {"method": "r²SCAN", "program": "our DFT code", "energy_above_hull_meV_per_atom": 92, "magnetic_order": "ferromagnetic", "kind_of_order_is_decided_in_this_method": false}, "notes_on_the_results": {"notes": ["Within 1.5 eV of the Fermi level the density of states, per eV and atom and averaged over about 0.1 eV, is highest (1.38) at −1.00 eV. Within 1.5 eV of the Fermi level it is lowest (0.56) at +0.10 eV.", "The remaining notes are on the crystal's structure and ground state.", "The magnetic order is undecided, since the lowest states are too close to rank with confidence."]}, "run_times": {"this_property": ["Our DFT code, r²SCAN single point with density of states (8 atoms, 315 k-points, 1,872-point k-mesh for the density of states, spin-polarised): 40 s on 16 vCPUs (AMD EPYC)."]}}